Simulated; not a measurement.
{"formula": "CrO(SO4)", "space_group": "Pnma", "property": "relaxed structure and formation energy", "method": {"name": "r²SCAN+U (U = 1 eV on Cr)", "program": "dft", "known_error": "On oxides and halides with a U in our tests, it missed measured formation enthalpies by 0.03 eV per atom and volumes by 1% on average. Its competing phases and elements may have used any of our builds. Put on one zero, their energies agreed within 0.13 meV per atom in nine of ten, but about one magnetic run in fifty ended in another state."}, "notes": ["A learned potential took the relaxation's first steps, and DFT finished it. No distortion of lower symmetry was looked for, except any that an order of spins or orbitals brings, so the crystal may be unstable against one.", "The hull is built from a list of measured and predicted phases of these elements, in the same method. Most of those were relaxed by a learned potential and then loosely by DFT, which in a few left the potential's cell as it was.", "The energies of the metals with a U, and of O₂, F₂ and Cl₂, each have a shift that is fitted to measured formation enthalpies.", "A label such as O1 counts that element's sites, in the structure's order.", "The formation energy is relative to Cr's fitted energy, orthorhombic S₈ and O₂'s fitted energy.", "Our list of phases has no other structure of this formula, so none was compared.", "r²SCAN+U can choose the wrong magnetic order, or give one to a crystal that really has none."], "caution": "Some of these results are doubtful; see the notes after them.", "values": {"formation_energy_eV_per_atom": -1.687, "energy_above_hull_meV_per_atom": 63, "band_gap_eV": 0.0, "states_at_fermi_level_per_eV_per_atom": 0.07, "unenhanced_sommerfeld_coefficient_mJ_per_K2_per_mol_of_atoms": 0.17, "density_g_per_cm3": 3.48, "volume_Å3_per_atom": 11.18, "magnetic_order": "antiferromagnetic", "kind_of_order_is_decided_in_this_method": false, "net_moment_μB_per_formula_unit": 0.0, "dimensions_of_bonding": 3, "is_polar": false, "nearest_neighbours_Å": {"S–O": 1.47, "Cr–O": 1.78}, "neighbours": {"Cr": "6 O at 1.78 to 2.00 Å [CrO₆ octahedron, uneven bonds]", "S": "4 O (3 at 1.47 and 1 at 1.49 Å)", "O1": "1 S at 1.49 Å and 1 Cr at 1.96 Å (S–O–Cr 138°)", "O2": "1 S at 1.47 Å and 1 Cr at 2.00 Å (S–O–Cr 139°)", "O3": "2 Cr at 1.78 Å (153° apart)", "O4": "1 S at 1.47 Å and 1 Cr at 1.97 Å (S–O–Cr 140°)"}, "shortest_distances_of_other_pairs_Å": {"Cr–Cr": 3.46}, "lowest_mixture_of_other_formulas": [{"formula": "Cr2(SO4)3", "space_group": "R-3", "share_of_atoms": 0.809, "formation_energy_eV_per_atom": -1.794}, {"formula": "Cr5O12", "space_group": "Pbcn", "share_of_atoms": 0.162, "formation_energy_eV_per_atom": -1.84, "structure_is_from": "the Materials Project"}, {"formula": "O2", "share_of_atoms": 0.029}], "energy_above_that_mixture_meV_per_atom": 63}, "structure": {"cell": {"a": 6.927, "b": 6.264, "c": 7.217}, "sites": [["Cr", "4c", 0.126, 0.25, 0.2449], ["S", "4c", 0.3725, 0.25, 0.6292], ["O", "4c", 0.0528, 0.25, 0.9828], ["O", "4c", 0.1981, 0.25, 0.5127], ["O", "4c", 0.377, 0.25, 0.1925], ["O", "8d", 0.1267, 0.5647, 0.2542]], "relaxed_in": "r²SCAN+U (U = 1 eV on Cr)", "before_relaxation": {"source": "a guess, made by putting other elements into another crystal's structure, and relaxing or resizing it with learned potentials", "space_group": "Pnma", "cell": {"a": 6.943, "b": 6.275, "c": 7.232}, "sites": [["Cr", "4c", 0.1302, 0.25, 0.2403], ["S", "4c", 0.371, 0.25, 0.6249], ["O", "4c", 0.0535, 0.25, 0.9827], ["O", "4c", 0.201, 0.25, 0.5046], ["O", "4c", 0.3822, 0.25, 0.1926], ["O", "8d", 0.131, 0.5645, 0.2471]]}}, "notes_on_the_results": {"notes": ["The states at the Fermi level are averaged over about 0.1 eV. Its bands overlap so little that this average may be what gives it most of them, so they and the Sommerfeld coefficient are only rough.", "Through its 6 O, Cr shares corners with 2 Cr (Cr–O–Cr 153°) and 4 S. Through its 4 O, S shares corners with 4 Cr.", "The relaxed crystal is itself among the listed phases, one built by analogy with a form of VSO₅.", "The magnetic order is undecided, since the lowest states are too close to rank with confidence.", "Occupations of the d shells' natural orbitals, out of 1 for each spin, with U = 1 eV on Cr: Cr, majority 0.97, 0.79, 0.77, 0.37, 0.29 and minority 0.31, 0.24, 0.17, 0.16, 0.10.", "The electrons with a U may settle in several states, and this is the lowest that a search found in this cell.", "Any gap is under 0.05 eV, as the valence and conduction bands touch or nearly do.", "The crystal comes out as a metal with its U, which suits insulators: a U favours moments, and an order of charges or orbitals that would open a gap can be missed."]}, "run_times": {"relaxation_and_ground_state": ["The learned potential PET-OMat, first guess at the structure, which DFT may not use (28 atoms): 11 s on 4 vCPUs (AMD EPYC).", "r²SCAN+U single point, 7 runs (28 atoms): from 12 s (54 k-points, light settings) to 49 s (36 k-points, spin-polarised) on 4 vCPUs (AMD EPYC), summing to 3.1 min.", "r²SCAN+U single point, 36 runs (spin-polarised): from 9 s (28 atoms, 54 k-points, light settings) to 89 s (56 atoms, 144 k-points) on 16 vCPUs (AMD EPYC), summing to 14 min.", "r²SCAN+U search for the lowest filling of the orbitals, 2 runs (spin-polarised, light settings): 27 s (56 atoms, 4 k-points) and 97 s (28 atoms, 8 k-points) on 4 vCPUs (AMD EPYC).", "r²SCAN+U relaxation (28 atoms, 54 k-points, spin-polarised, 8 steps): 35 s on 16 vCPUs (AMD EPYC).", "r²SCAN+U single point with band energies, 5 runs (56 atoms, 144 k-points, spin-polarised): from 91 s (bands at 23 k-points) to 3.5 min (bands at 65 k-points) on 16 vCPUs (AMD EPYC), summing to 12 min.", "Together these used 7.4 vCPU-hours."]}}